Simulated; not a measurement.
{"formula": "MoFeNi6", "space_group": "P4/mmm", "property": "magnetic ground state among collinear orders", "method": {"name": "r²SCAN", "program": "dft", "known_error": "On metals of V to Ni other than oxides and halides in our tests, it told rightly whether a magnet has a net moment or is an antiferromagnet in 82 of 96, made strong magnets' net moments 14% too large on average, and gave moments to 13 of 22 that have no magnetic order. Its competing phases and elements may have used any of our builds. Put on one zero, their energies agreed within 0.13 meV per atom in nine of ten, but about one magnetic run in fifty ended in another state."}, "notes": ["The moments are spins alone, and a site's is that within a sphere whose radius is about 0.4 of its atom's shortest bond.", "A label such as Ni1 counts that element's sites, in the structure's order.", "The polarisation is averaged over about 0.1 eV.", "Moments that are too large can reverse the polarisation's sign, as they do in iron.", "r²SCAN puts the magnetic metals Cr, Fe and Co too low in energy beside many of their compounds, so one that has been made can seem unstable, most of all where that element is among its competing phases.", "In our tests r²SCAN made most magnetic metals' net moments too large, a few by over half. A weak moment can be several times too large, and even a large one may not be real."], "caution": "Some of these results are doubtful; see the notes after them.", "values": {"magnetic_order": "ferromagnetic", "kind_of_order_is_decided_in_this_method": true, "net_moment_μB_per_formula_unit": 5.97, "magnetisation_T": 0.77, "site_moments_μB": {"Mo": 0.4, "Fe": 3.28, "Ni1": 0.05, "Ni2": 0.71, "Ni3": 0.43}, "spin_polarisation_at_fermi_level_percent": 31, "list_of_orders": [{"order": "parallel spins", "energy_meV_per_magnetic_atom": 0}, {"order": "spins opposed in none of the Fe–Fe pairs at 3.55 Å and 1/6 at 7.11 Å", "energy_meV_per_magnetic_atom": 7.2}, {"order": "spins opposed in none of the Fe–Fe pairs at 3.55 Å and 1/3 at 7.11 Å", "energy_meV_per_magnetic_atom": 16.8}, {"order": "spins opposed in half of the Fe–Fe pairs at 3.55 Å and none at 7.11 Å", "energy_meV_per_magnetic_atom": 90}, {"order": "spins opposed in all of the Fe–Fe pairs at 3.55 Å and none at 7.11 Å", "energy_meV_per_magnetic_atom": 130}]}, "structure": {"cell": {"a": 3.555, "c": 7.121}, "sites": [["Mo", "1a", 0, 0, 0], ["Fe", "1b", 0, 0, 0.5], ["Ni", "1c", 0.5, 0.5, 0], ["Ni", "1d", 0.5, 0.5, 0.5], ["Ni", "4i", 0, 0.5, 0.2537]], "relaxed_in": "r²SCAN", "starting_structure": "a calculated one from the Alexandria database"}, "ground_state": {"method": "r²SCAN", "program": "dft", "energy_above_hull_meV_per_atom": 74}, "notes_on_the_results": {"notes": ["By their coarse meshes of k-points, the list's energies can be several meV off.", "This is the lowest state found from nine collinear starts. The list's distances and energies, per magnetic atom, are from rougher runs with fewer k-points, on the structure relaxed from parallel spins. With the two compared states relaxed and with the full k-points, the best other state of short period (spins opposed in none of the pairs at 3.55 Å and 1/3 at 7.11 Å) lies 16.7 meV per magnetic atom higher. An order that turns over less often, as with two layers up and two down, or unevenly, as with one spin in four, lies closer to parallel spins, at +7.3 meV per magnetic atom with the full k-points, but isn't counted as the best other state. The list leaves out further states, from +102 up. The atoms that count as magnetic here are all of the Fe and 1/6 of the Ni."]}}